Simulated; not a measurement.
{"formula": "AgGa4Bi", "space_group": "C2/m", "property": "electric field gradients and quadrupole couplings", "method": {"name": "r²SCAN", "program": "dft", "known_error": "In our tests on 74 crystals, 83 quadrupole couplings of various elements lay typically 10% from the measured ones, and within 25% four times in five, though small ones can be far off."}, "notes": ["The gradients are for atoms at rest. Vzz is the tensor's principal value of largest size. A coupling is the size of eQVzz/h, for the isotope's tabulated quadrupole moment Q (Stone, IAEA, INDC(NDS)-0833, 2021, and for Bi arXiv:2503.19488). A site's number counts its element's sites in the structure's order. The gradients are calculated with harder PAW data than usual, which can change the gradients at elements other than Bi by about a tenth.", "Spin–orbit coupling is left out, which can move the gradients at and beside Bi. In our tests it moved some heavy elements' by next to nothing, and Bi's in Bi₂Se₃ by over half."], "caution": "Some of these results are doubtful; see the notes after them.", "structure": {"cell": {"a": 12.766, "b": 6.354, "c": 6.506, "beta": 106.28}, "sites": [["Ag", "4i", 0.0784, 0, 0.3683], ["Ga", "4g", 0, 0.2472, 0], ["Ga", "4i", 0.208, 0, 0.1185], ["Ga", "8j", 0.0878, 0.2997, 0.6903], ["Bi", "4i", 0.273, 0, 0.7365]], "relaxed_in": "r²SCAN", "starting_structure": "a calculated one from the Alexandria database"}, "values": {"sites": {"Ag": {"Vzz_1e21_V_per_m2": -3.86, "asymmetry": 0.18}, "Ga1": {"Vzz_1e21_V_per_m2": -11.9, "asymmetry": 0.03, "isotope": "69Ga", "quadrupole_coupling_size_MHz": 49.0, "highest_NQR_line_MHz": 24.5}, "Ga2": {"Vzz_1e21_V_per_m2": -8.74, "asymmetry": 0.43, "isotope": "69Ga", "quadrupole_coupling_size_MHz": 36.1, "highest_NQR_line_MHz": 18.6}, "Ga3": {"Vzz_1e21_V_per_m2": 2.62, "asymmetry": 0.96, "isotope": "69Ga", "quadrupole_coupling_size_MHz": 10.8, "highest_NQR_line_MHz": 6.19}, "Bi": {"Vzz_1e21_V_per_m2": -21.3, "asymmetry": 0.48, "Vzz_axis": "towards a neighbouring Ga", "isotope": "209Bi", "quadrupole_coupling_size_MHz": 218, "highest_NQR_line_MHz": 35.6}}}, "ground_state": {"method": "r²SCAN", "program": "dft", "energy_above_hull_meV_per_atom": 116, "magnetic_order": "none"}, "notes_on_the_results": {"notes": ["By Löwdin's projections, Bi's p orbital along the axis of Vzz holds 1.04 electrons, and the two across it 0.97 each on average. These counts move charge from anions to cations, so they compare only between sites with like neighbours, and to about 0.03 electron. In our tests an imbalance of under 0.2 electron followed the gradient poorly.", "At Ag, Ga1, Ga2 and Ga3, a coarser mesh of k-points may change the gradient by up to a quarter, or by 0.04 × 10²¹ V/m² where it is small.", "Where the asymmetry is near 1, Vzz's sign and axis say little."]}, "run_times": {"this_property": ["r²SCAN single point with electric field gradients, 2 runs (12 atoms, 800 eV cutoff): 33 s (384 k-points) and 2.7 min (768 k-points) on 16 vCPUs.", "r²SCAN single point (12 atoms, 384 k-points): 19 s on 16 vCPUs (AMD EPYC).", "Together these used 57 vCPU-minutes."]}}